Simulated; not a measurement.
{"formula": "LiPuZrS4", "space_group": "Imma", "property": "magnetic ground state among collinear orders", "method": {"name": "r²SCAN", "program": "dft", "known_error": "On compounds of Ce, Yb and the actinides in our tests, it told rightly whether a magnet has a net moment or is an antiferromagnet in 29 of 41, and gave moments to 30 of 43 that have no magnetic order."}, "notes": ["The moments are spins alone, and a site's is that within a sphere whose radius is about 0.4 of its atom's shortest bond.", "A label such as S2 counts that element's sites, in the structure's order.", "The values with spin–orbit coupling rest on a further run, with no atom moved and the spins started along c. All the others leave it out. A small change in an actinide's spin doesn't show that the coupling matters little.", "The polarisation is averaged over about 0.1 eV.", "A partly filled 5f shell has several states in r²SCAN, and a calculation can end in one that is up to 0.1 eV per atom above the lowest, with another gap and another ranking of the magnetic orders.", "The moments on plutonium are the spins alone, without the orbital moment, which opposes the spin and is usually as large or larger. The real moments on plutonium, and their order, may be quite different, or they may vanish. With five 5f electrons plutonium's real moment is about 1 μB at most, and with six it is zero, so a larger spin here doesn't mean a larger real moment.", "r²SCAN can give a metal moments that are too large, or that the real one lacks, and can choose the wrong order."], "caution": "Some of these results are doubtful; see the notes after them.", "structure": {"cell": {"a": 7.526, "b": 8.097, "c": 11.085}, "sites": [["Li", "4e", 0, 0.25, 0.623], ["Pu", "4a", 0, 0, 0], ["Zr", "4c", 0.25, 0.25, 0.25], ["S", "8h", 0, 0.0286, 0.2503], ["S", "8i", 0.2474, 0.25, 0.019]], "relaxed_in": "r²SCAN", "starting_structure": "a calculated one from the Alexandria database"}, "values": {"magnetic_order": "ferromagnetic", "kind_of_order_is_decided_in_this_method": false, "net_moment_μB_per_formula_unit": 5.0, "magnetisation_T": 0.35, "site_moments_μB": {"Pu": 4.66, "Zr": 0.06, "S2": -0.05}, "spin_polarisation_at_fermi_level_percent": 90, "whole_band_gap_of_the_insulating_spin_eV": 1.93, "with_spin_orbit": {"sizes_of_spin_moments_μB": {"Pu": 4.46}, "net_spin_moment_μB_per_formula_unit": 4.84}, "without_it_on_the_same_k_points": {"sizes_of_spin_moments_μB": {"Pu": 4.66}, "net_spin_moment_μB_per_formula_unit": 5.0}, "list_of_orders": [{"order": "parallel spins", "energy_meV_per_magnetic_atom": 0}, {"order": "spins opposed in none of the Pu–Pu pairs at 4.05 Å and half at 6.70 Å", "energy_meV_per_magnetic_atom": 1.6}, {"order": "spins opposed in none of the Pu–Pu pairs at 4.05 Å and all at 6.70 Å", "energy_meV_per_magnetic_atom": 3.6}, {"order": "spins opposed in half of the Pu–Pu pairs at 4.05 Å and half at 6.70 Å", "energy_meV_per_magnetic_atom": 7.9}, {"order": "spins opposed in all of the Pu–Pu pairs at 4.05 Å and all at 6.70 Å", "energy_meV_per_magnetic_atom": 12.1}]}, "ground_state": {"method": "r²SCAN", "program": "dft", "energy_above_hull_meV_per_atom": 33}, "notes_on_the_results": {"notes": ["By their coarse meshes of k-points, the list's energies can be several meV off.", "The magnetic order is undecided, since the lowest states are too close to rank with confidence. One of them has opposed spins and no net moment, and the values are for another.", "This is the lowest state found from eight collinear starts. The list's distances and energies, per Pu, are from rougher runs with fewer k-points, on the structure relaxed from parallel spins. With the full k-points, and relaxed only where that promised a gain, the best other state lies 1.5 meV per Pu higher. The list leaves out further states, from +12.4 up.", "It is a half-metal, with its gap in the minority spin. The polarisation's average reaches an edge of that gap, so the polarisation isn't a half-metal's 100% in the other spin, and the crystal may only be near one. r²SCAN puts the filled 5f levels of plutonium too high and the empty ones too low, which can close a gap, and then makes its magnetic order and spin polarisation unreliable.", "The ground state's bands, in r²SCAN, touch or overlap only slightly, and that functional can close a real gap.", "Spin–orbit coupling takes the ground state's density of states at the Fermi level from 0.04 to 0.33 per eV per atom."]}}